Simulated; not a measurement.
{"formula": "Tl2YGaBr6", "space_group": "R3", "property": "band gap", "method": {"name": "HSE06, without phonons or spin–orbit coupling, but for the values that name the coupling", "program": "dft", "known_error": "In our tests on ten halides of Tl or Pb, HSE06 without spin–orbit coupling missed the measured gap by 0.3 eV on average, either way."}, "notes": ["The change that spin–orbit coupling makes to the gap is from HSE06 made self-consistent with it.", "In our tests on five halides of Tl or Pb, HSE06's gap with the coupling was 0.4 to 1.0 eV narrower than the measured one.", "Coordinates of k are in the reciprocal axes of the conventional cell."], "structure": {"cell": {"a": 8.066, "c": 18.362}, "sites": [["Tl", "3a", 0, 0, 0], ["Tl", "3a", 0, 0, 0.4822], ["Y", "3a", 0, 0, 0.7153], ["Ga", "3a", 0, 0, 0.2233], ["Br", "9b", 0.0139, 0.4136, 0.4622], ["Br", "9b", 0.0798, 0.7066, 0.2897]], "relaxed_in": "r²SCAN+rVV10", "starting_structure": "a calculated one from the Alexandria database"}, "values": {"band_gap_eV": 3.63, "gap_type": "direct", "valence_top_at": "zone-boundary point k = (0, 0, 1.5)", "conduction_bottom_at": "zone-boundary point k = (0, 0, 1.5)", "least_direct_gap_eV": 3.63, "band_gap_with_spin_orbit_eV": 3.44, "gap_type_with_spin_orbit": "indirect", "least_direct_gap_with_spin_orbit_eV": 3.48}, "ground_state": {"method": "r²SCAN+rVV10", "program": "dft", "energy_above_hull_meV_per_atom": 82, "band_gap_eV": 3.1, "band_gap_with_spin_orbit_eV": 2.91, "magnetic_order": "none"}, "run_times": {"this_property": ["HSE06 single point with band energies, 2 runs (10 atoms, 16 k-points): 25 s (bands at 2 k-points) and 32 s (bands at 4 k-points) on 16 vCPUs (Intel Xeon).", "HSE06+SOC single point with band energies (10 atoms, 16 k-points, bands at 2 k-points): 3.6 min on 16 vCPUs (Intel Xeon).", "Together these used 73 vCPU-minutes."]}}